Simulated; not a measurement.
{"formula": "BaPdN", "space_group": "P4_2/mmc", "property": "orbital make-up of the electronic states", "method": {"name": "r²SCAN, with Löwdin's projections of the states", "program": "our DFT code", "known_error": "In our tests on 61 crystals, our DFT code and VASP agreed within 0.05 eV on a centre and 1 point on a share nine times in ten, but another choice of orbitals often changes a share by 10 to 60% of itself, and typically moves a centre by 0.1 eV, or by 0.3 for an early metal's d and 0.7 for a metal's p."}, "notes": ["Our DFT code projects the states on free atoms' orbitals, made orthogonal by Löwdin's method, and our own script averages over energy, so counts and shares are approximate.", "A shell's centre is the mean energy of the middle 80% of its filled states, over all its element's atoms, and its marks are the means around their 10% and 90% points. Its count includes its share of the bonds, so a formally empty shell has one too.", "What a shell has below the lowest energy that is counted, as in the 2s bands of N, O and F, is left out, so its count can be short.", "Energies are from the Fermi level, and states are counted down to −12 eV, or −17 for Ba 5p. A shell may have gaps between its marks, so its centre is a mean and needn't be a level. Weight in a distant band can pull a mark far out, and the centre too.", "Densities of states are of both spins, and are converged to about 5%, except beside narrow peaks and in dips. Those at the Fermi level are averaged over about 0.1 eV, so beside a steep edge they take in its tail.", "The rest of the states lies in shells that aren't named, such as most elements' outer s, or in no orbital, as between the atoms. Most metals' empty p shells aren't projected on, so their neighbours' counts and shares take in part of that weight.", "The empty d shell of Ba is projected on for the shares, and not for the counts.", "The d shell of Ba is wide enough to take in part of the neighbours' states, so its weight at the Fermi level can be too high.", "These states are calculated without spin–orbit coupling, which would split Ba 5p."], "values": {"filled_shells": {"Ba 5p": {"electrons_per_atom": 6.0, "centre_eV": -12.99, "lower_mark_eV": -14.0, "upper_mark_eV": -11.9}, "Pd 4d": {"electrons_per_atom": 8.9, "centre_eV": -3.25, "lower_mark_eV": -5.0, "upper_mark_eV": -1.7}, "N 2p": {"electrons_per_atom": 4.3, "centre_eV": -3.19, "lower_mark_eV": -5.8, "upper_mark_eV": -0.8}}, "states_at_the_fermi_level_per_eV_per_atom": 0.42, "mean_states_per_eV_per_atom_in_ranges_from_the_fermi_level": {"−1.5 to 0 eV": 0.41, "−0.3 to 0 eV": 0.4, "0 to 0.3 eV": 0.48, "0 to 1.5 eV": 0.26}, "shares_at_the_fermi_level_percent": {"N 2p": 44, "Pd 4d": 37, "Ba 5d": 15, "the rest": 5}, "states_at_the_fermi_level_per_eV_per_atom_of_its_element": {"Ba 5d": 0.19, "Pd 4d": 0.46, "N 2p": 0.55}}, "structure": {"cell": {"a": 3.917, "c": 8.208}, "sites": [["Ba", "2e", 0, 0, 0.25], ["Pd", "2b", 0.5, 0.5, 0], ["N", "2c", 0, 0.5, 0]], "relaxed_in": "r²SCAN", "starting_structure": "a calculated one from the Alexandria database"}, "ground_state": {"method": "r²SCAN", "program": "our DFT code", "energy_above_hull_meV_per_atom": 125, "magnetic_order": "none"}, "notes_on_the_results": {"notes": ["Within 1.5 eV of the Fermi level the density of states, per eV and atom and averaged over about 0.1 eV, is highest (0.67) at +0.40 eV. Within 1.5 eV of the Fermi level it is lowest (0.041) at +0.90 eV."]}, "run_times": {"this_property": ["Our DFT code, r²SCAN single point with density of states, 2 runs (6 atoms, 405 k-points, 2,312-point k-mesh for the density of states): 54 s each on 4 vCPUs (Intel Xeon).", "Of these, the runs added for the analysis of the shells (methods run: r²SCAN) used 3.6 vCPU-minutes.", "Of these, the runs added for the analysis of the Fermi level (methods run: r²SCAN) used 3.6 vCPU-minutes.", "A calculation may also rest on runs that weren't added for it."]}}